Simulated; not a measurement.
{"formula": "ZnPt3O6", "space_group": "Cmmm", "property": "phonon spectrum", "method": {"name": "harmonic phonons by finite displacements in r²SCAN", "program": "The DFT code for the forces and phonopy 4.13 for the interpolation, with our own scripts for the force constants and sums", "known_error": "In our tests of r²SCAN on insulators without moments, the highest optical frequency at Γ, without any longitudinal shift, was typically 1.3% from the measured one (91 crystals) and the entropy at 298 K 1.2% (62), with nine in ten within about 6 and 4%, but one soft polar mode was 30% too low."}, "notes": ["The force constants are from frozen waves at 9 distinct wavevectors, on a superlattice that is at least 12 Å across.", "The LO–TO splitting is from Born charges and ε∞ found by perturbation theory with r²SCAN.", "The sums over the modes are given whether or not the crystal survives to each temperature, and leave out anharmonicity and thermal expansion.", "An instability between the calculated wavevectors could be missed, as could a weak one to a uniform strain.", "The Debye temperature is that of a Debye spectrum with the same mean frequency, and can lie far from the usual one, which rests on the sound waves.", "The dispersion's lines are in the reciprocal axes of the conventional cell, and run from Γ up to the wave that doubles the primitive cell. A point with * is interpolated, which is least sure for the lowest branches, and can make a real mode imaginary. At ζ = 0 the longitudinal modes have their shift for that direction.", "Wavevectors q are in the reciprocal axes of the conventional cell. After ≡ comes the shortest equivalent one.", "The values leave out spin–orbit coupling.", "The remaining notes are on the crystal's structure and ground state.", "The gap of an oxide of Zn, Cd, In or tetravalent Sn in r²SCAN is often half the real one."], "structure": {"cell": {"a": 7.112, "b": 9.937, "c": 3.173}, "sites": [["Zn", "2a", 0, 0, 0], ["Pt", "2b", 0.5, 0, 0], ["Pt", "4f", 0.25, 0.25, 0.5], ["O", "4j", 0, 0.1493, 0.5], ["O", "8p", 0.211, 0.3722, 0]], "relaxed_in": "r²SCAN", "starting_structure": "a calculated one from the Materials Project"}, "values": {"has_imaginary_modes": false, "highest_frequency_cm-1": 779, "optical_frequencies_at_gamma_cm-1": [100, 120, 123, 132, 148, 163, 208, 210, 241, 280, 307, 369, 386, 429, 486, 525, 534, 548, 562, 617, 623, 629, 639, 711, 712, 736, 741], "frequencies_at_zone_boundary_cm-1": {"q = (1, 0, 0) ≡ (0, 1, 0)": [33, 60, 105, 112, 117, 132, 134, 153, 158, 165, 183, 208, 310, 341, 369, 437, 443, 451, 460, 562, 572, 572, 589, 596, 602, 637, 694, 721, 736, 761], "q = (1/2, 1/2, 0)": [66, 81, 82, 90, 122, 125, 128, 140, 153, 178, 186, 231, 306, 333, 352, 392, 443, 458, 490, 547, 552, 571, 595, 627, 635, 645, 703, 720, 730, 754], "q = (1, 0, 1/2)": [86, 104, 126, 148, 161, 161, 175, 193, 200, 243, 257, 271, 302, 310, 402, 405, 459, 502, 530, 540, 559, 561, 568, 605, 620, 633, 658, 691, 734, 755], "q = (1/2, 1/2, 1/2)": [93, 120, 128, 129, 154, 163, 171, 186, 205, 210, 258, 261, 297, 371, 418, 425, 435, 478, 480, 524, 524, 572, 588, 602, 624, 642, 656, 674, 746, 767], "q = (0, 0, 1/2)": [94, 129, 135, 138, 142, 156, 164, 189, 206, 219, 256, 264, 280, 409, 420, 438, 452, 458, 483, 516, 521, 524, 587, 612, 614, 630, 648, 671, 751, 779]}, "dispersion_cm-1": {"(ζ, 0, 0)": {"ζ = 0": [0, 0, 0, 111, 120, 123, 132, 148, 163, 208, 210, 241, 280, 307, 369, 386, 429, 486, 529, 534, 548, 562, 623, 629, 639, 653, 711, 712, 740, 741], "ζ = 1/2*": [62, 63, 89, 110, 118, 119, 121, 143, 144, 187, 201, 222, 302, 332, 353, 404, 430, 467, 488, 546, 551, 566, 613, 621, 623, 653, 699, 726, 727, 754], "ζ = 1": [33, 60, 105, 112, 117, 132, 134, 153, 158, 165, 183, 208, 310, 341, 369, 437, 443, 451, 460, 562, 572, 572, 589, 596, 602, 637, 694, 721, 736, 761]}, "(0, ζ, 0)": {"ζ = 0": [0, 0, 0, 100, 120, 132, 139, 148, 163, 210, 214, 242, 280, 307, 369, 386, 431, 486, 525, 544, 548, 562, 617, 623, 629, 639, 712, 721, 736, 741], "ζ = 1/2*": [22, 54, 96, 108, 118, 123, 125, 139, 151, 190, 203, 230, 294, 352, 360, 379, 446, 467, 501, 552, 562, 563, 606, 613, 624, 631, 705, 717, 736, 754], "ζ = 1": [33, 60, 105, 112, 117, 132, 134, 153, 158, 165, 183, 208, 310, 341, 369, 437, 443, 451, 460, 562, 572, 572, 589, 596, 602, 637, 694, 721, 736, 761]}, "(0, 0, ζ)": {"ζ = 0": [0, 0, 0, 100, 123, 129, 132, 152, 163, 208, 210, 241, 280, 307, 369, 391, 429, 486, 525, 534, 548, 562, 617, 623, 629, 679, 711, 712, 736, 741], "ζ = 1/4": [59, 68, 100, 118, 128, 169, 170, 190, 193, 195, 197, 227, 305, 365, 381, 420, 448, 489, 491, 509, 545, 551, 609, 614, 639, 652, 675, 700, 731, 760], "ζ = 1/2": [94, 129, 135, 138, 142, 156, 164, 189, 206, 219, 256, 264, 280, 409, 420, 438, 452, 458, 483, 516, 521, 524, 587, 612, 614, 630, 648, 671, 751, 779]}}, "density_of_states": {"bin_width_cm-1": 40, "percent_of_modes": [0, 2, 9, 12, 9, 6, 2, 3, 2, 4, 5, 6, 3, 6, 5, 9, 4, 4, 6, 1]}, "mean_frequency_cm-1": 390, "mean_frequency_by_element_cm-1": {"Zn": 138, "Pt": 193, "O": 530}, "debye_temperature_of_the_mean_frequency_K": 748, "widest_gap_cm-1": 9, "branch_groups": [{"branches": 12, "range_cm-1": [0, 271], "kinetic_energy_percent": {"Pt": 68, "Zn": 25}}, {"branches": 18, "range_cm-1": [280, 779], "kinetic_energy_percent": {"O": 95}}], "zero_point_energy_meV_per_atom": 72.5, "vibrational_free_energy_meV_per_atom": {"50 K": 72, "100 K": 71, "200 K": 62, "298 K": 46, "600 K": -37, "1000 K": -201}, "vibrational_entropy_J_per_K_mol_atoms": {"50 K": 1.3, "100 K": 4.8, "200 K": 12.1, "298 K": 18.6, "600 K": 33.1, "1000 K": 45.2}, "isochoric_heat_capacity_J_per_K_mol_atoms": {"50 K": 3.0, "100 K": 7.5, "200 K": 14.0, "298 K": 18.2, "600 K": 22.8, "1000 K": 24.1}, "isochoric_specific_heat_at_298_K_J_per_g_K": 0.243, "mean_on_site_force_constant_N_per_m": {"Zn": 82, "Pt": 598, "O": 287}, "rms_displacement_along_one_axis_at_298_K_Å": {"Zn": 0.091, "Pt": 0.051, "O": 0.068}, "rms_displacement_along_one_axis_at_0_K_Å": {"Zn": 0.046, "Pt": 0.024, "O": 0.049}, "rms_displacement_by_axis_at_298_K_Å": {"Zn": {"a": 0.109, "b": 0.083, "c": 0.077}, "Pt": {"a": 0.048, "b": 0.051, "c": 0.053}, "O": {"a": 0.066, "b": 0.067, "c": 0.07}}}, "ground_state": {"method": "r²SCAN", "program": "dft", "energy_above_hull_meV_per_atom": 0, "magnetic_order": "none"}, "notes_on_the_results": {"notes": ["The optical frequencies at Γ are without the shift of the longitudinal modes, which takes none above the highest.", "The zone's boundary is listed only where a wave doubles the cell. The softest mode there has 83% of its kinetic energy on Pt and 17% on O, and moves the atoms mostly along c."]}, "run_times": {"this_property": ["r²SCAN single point (10 atoms, 576 k-points): 20 s on 4 vCPUs (AMD EPYC).", "r²SCAN single point, 66 runs: from 13 s (10 atoms, 576 k-points) to 1.7 min (40 atoms, 144 k-points) on 16 vCPUs (AMD EPYC), summing to 50 min.", "r²SCAN DFPT permittivity and Born charges with their ground state (10 atoms, 336 k-points, 1,344-point k-mesh for the density and further k-points of its own for the field's response): 2.6 min on 16 vCPUs (AMD EPYC).", "phonopy, phonon spectrum and thermal properties from given force constants (10 atoms): 2 s on 4 vCPUs (Intel Xeon).", "phonopy, phonon density of states from given force constants (10 atoms): 2 s on 4 vCPUs (Intel Xeon).", "phonopy, phonon dispersion from given force constants (10 atoms): 1 s on 4 vCPUs (Intel Xeon).", "Together these used 14 vCPU-hours."]}}